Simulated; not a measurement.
{"formula": "Mg2PtBi", "space_group": "P4/mmm", "property": "electric field gradients and quadrupole couplings", "method": {"name": "r²SCAN", "program": "dft", "known_error": "These runs use's own PAW data, which differ from the ground state's."}, "notes": ["Spin–orbit coupling is left out, which can move the gradients at and beside Pt and Bi. In our tests it moved some heavy elements' by next to nothing, and Bi's in Bi₂Se₃ by over half.", "We haven't compared a gradient at Pt with measurement, so the known error doesn't cover it."], "caution": "Some of these results are doubtful; see the notes after them.", "structure": {"cell": {"a": 3.254, "c": 7.947}, "sites": [["Mg", "2g", 0, 0, 0.1862], ["Pt", "1c", 0.5, 0.5, 0], ["Bi", "1d", 0.5, 0.5, 0.5]], "relaxed_in": "r²SCAN", "starting_structure": "a calculated one from the Alexandria database"}, "values": {"sites": {"Mg": {"Vzz_1e21_V_per_m2": 0.91, "asymmetry": 0.0, "isotope": "25Mg", "quadrupole_coupling_size_MHz": 4.37, "highest_NQR_line_MHz": 1.31}, "Pt": {"Vzz_1e21_V_per_m2": 9.73, "asymmetry": 0.0}, "Bi": {"Vzz_1e21_V_per_m2": -24.2, "asymmetry": 0.0, "Vzz_axis": "along c", "isotope": "209Bi", "quadrupole_coupling_size_MHz": 247, "highest_NQR_line_MHz": 41.2}}}, "ground_state": {"method": "r²SCAN", "program": "dft", "energy_above_hull_meV_per_atom": 104, "magnetic_order": "none"}, "notes_on_the_results": {"notes": ["The gradients are for atoms at rest. Vzz is the tensor's principal value of largest size. A coupling is the size of eQVzz/h, for the isotope's tabulated quadrupole moment Q (Stone, IAEA, INDC(NDS)-0833, 2021, and for Bi arXiv:2503.19488).", "By Löwdin's projections in the DFT code, Bi's p orbital along the axis of Vzz holds 1.50 electrons, and the two across it 1.15 each on average. These counts move charge from anions to cations, so they compare only between sites with like neighbours, and to about 0.03 electron. In our tests such counts followed large changes of a gradient, but not always those of about 10%.", "The gradient at Pt is what is left of large parts that cancel.", "At Mg and Pt, a coarser mesh of k-points may change the gradient by up to a quarter, or by 0.04 × 10²¹ V/m² where it is small."]}, "run_times": {"this_property": ["r²SCAN single point with electric field gradients (4 atoms, 11,520 k-points): 2.4 min on 4 vCPUs (Intel Xeon).", "r²SCAN single point with electric field gradients on a coarser k-mesh as a check (4 atoms, 4,536 k-points): 47 s on 4 vCPUs (Intel Xeon).", "r²SCAN single point (4 atoms, 2,400 k-points): 20 s on 4 vCPUs (Intel Xeon).", "Together these used 14 vCPU-minutes."]}}